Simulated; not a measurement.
{"formula": "C18H17NO", "space_group": "P-1", "property": "Bader charges", "method": {"name": "r²SCAN+rVV10, with Bader's analysis of the density", "program": "our DFT code", "known_error": "In our tests on over 100 crystals, our DFT code's and VASP's mean charges of an element differed by 0.01 e in the median, and by about 0.3 e at most, in perchlorates, where our DFT code's match a calculation with all the electrons."}, "notes": ["Sites are numbered by element in the order of the structure's list, and are given only where an element's atoms differ by 0.05 e or more.", "A Bader charge is not an oxidation state: in a salt it's usually smaller, and in an alloy it also counts how the atoms share the space.", "Our own script averages the atoms' charges, and gives any maximum of the density on a bond between two like atoms of a non-metal or metalloid to those atoms.", "The remaining notes are on the crystal's structure and ground state.", "In a crystal of molecules, the gap in r²SCAN+rVV10 was typically 35 to 45% narrower than by G₀W₀ in our tests."], "structure": {"cell": {"a": 8.224, "b": 9.032, "c": 8.868, "alpha": 97.53, "beta": 101.28, "gamma": 90.86}, "sites": [["C", "2i", 0.0244, 0.1144, 0.3155], ["C", "2i", 0.012, 0.1196, 0.8712], ["C", "2i", 0.0737, 0.0253, 0.7694], ["C", "2i", 0.0757, 0.7744, 0.5986], ["C", "2i", 0.1763, 0.5416, 0.2612], ["C", "2i", 0.2, 0.5303, 0.1091], ["C", "2i", 0.2114, 0.7135, 0.7107], ["C", "2i", 0.2387, 0.0597, 0.7364], ["C", "2i", 0.2754, 0.4627, 0.3662], ["C", "2i", 0.2763, 0.2036, 0.7069], ["C", "2i", 0.3182, 0.4372, 0.0611], ["C", "2i", 0.3654, 0.956, 0.7439], ["C", "2i", 0.394, 0.3692, 0.3177], ["C", "2i", 0.414, 0.3534, 0.1643], ["C", "2i", 0.4329, 0.2457, 0.6873], ["C", "2i", 0.4434, 0.8577, 0.3043], ["C", "2i", 0.4689, 0.7539, 0.8982], ["C", "2i", 0.4769, 1.0009, 0.2753], ["H", "2i", -0.0044, 0.6794, 0.5374], ["H", "2i", 0.0796, 0.1704, 0.2341], ["H", "2i", 0.0815, 0.2199, 0.9324], ["H", "2i", 0.1083, 0.9032, 0.1019], ["H", "2i", 0.0811, 0.6113, 0.2971], ["H", "2i", 0.1286, 0.0823, 0.4011], ["H", "2i", 0.1264, 0.5932, 0.0262], ["H", "2i", 0.1274, 0.8283, 0.5137], ["H", "2i", 0.1806, 0.2849, 0.7027], ["H", "2i", 0.2604, 0.4733, 0.486], ["H", "2i", 0.3357, 0.4304, 0.9424], ["H", "2i", 0.3201, 0.8263, 0.3186], ["H", "2i", 0.3799, 0.081, 0.2669], ["H", "2i", 0.4058, 0.6997, 0.975], ["H", "2i", 0.4586, 0.3592, 0.6689], ["H", "2i", 0.4712, 0.3087, 0.4007], ["H", "2i", 0.4607, 0.1487, 0.0316], ["O", "2i", 0.2054, 0.585, 0.7411], ["N", "2i", 0.3419, 0.8101, 0.7822]], "relaxed_in": "r²SCAN+rVV10", "starting_structure": "a measured one from the Crystallography Open Database"}, "values": {"mean_charges_e": {"C": 0.09, "H": 0.06, "O": -1.23, "N": -1.3}, "charges_of_unlike_sites_e": {"C1": 0.01, "C2": -0.08, "C3": -0.05, "C4": 0.0, "C5": -0.04, "C6": -0.05, "C7": 1.48, "C8": -0.02, "C9": -0.06, "C10": -0.04, "C11": -0.06, "C12": 0.34, "C13": -0.06, "C14": -0.04, "C15": -0.04, "C16": -0.03, "C17": 0.35, "C18": -0.04, "H1": 0.05, "H2": 0.04, "H3": 0.06, "H4": 0.05, "H5": 0.05, "H6": 0.03, "H7": 0.06, "H8": 0.03, "H9": 0.07, "H10": 0.07, "H11": 0.08, "H12": 0.05, "H13": 0.06, "H14": 0.08, "H15": 0.08, "H16": 0.05, "H17": 0.05}, "mean_basin_volumes_Å3": {"C": 10.1, "H": 6.3, "O": 17.9, "N": 11.2}}, "ground_state": {"method": "r²SCAN+rVV10", "program": "our DFT code", "energy_above_hull_meV_per_atom": 166, "magnetic_order": "none"}, "notes_on_the_results": {"notes": ["The remaining notes are on the crystal's structure and ground state.", "Its volume ends 6% smaller than in the measured structure from which it began. The calculation leaves out thermal and zero-point expansion."]}, "run_times": {"this_property": ["Our DFT code, r²SCAN+rVV10 single point with Bader charges (74 atoms, 64 k-points): 33 s on 16 vCPUs (AMD EPYC)."]}}